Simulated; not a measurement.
{"formula": "Yb2Te2S2O13", "space_group": "P-1", "property": "magnetic ordering temperature, exchange couplings and magnons", "method": {"name": "r²SCAN fit to collinear orders' energies, with a classical Monte Carlo", "program": "The DFT code and UppASD 6.0.2", "known_error": "Our tests had too few crystals with such spins to give its error."}, "notes": ["These values belong to the calculated collinear order, which may well not be the real one, and another order would have others.", "The couplings are from the energies of collinear orders, with the relaxed crystal held. 27 runs were made, in cells of up to 76 atoms. The k-meshes have 20 to 40 points.", "The Curie–Weiss temperature is much rougher than an ordering temperature, and can have the wrong sign where couplings compete.", "With the same couplings, quantum spins S would have mean-field and Curie–Weiss temperatures (S + 1)/S times as large as these classical ones.", "An element's sites are numbered as they come in the structure.", "The remaining notes are on the crystal's structure and ground state.", "r²SCAN binds trivalent Yb too weakly, by about 0.6 eV for each Yb atom beyond its usual error, and divalent YbCl₂ by 0.4, in our tests against measurement. It also puts Yb's filled 4f levels too high, which narrows the gap of a compound of divalent Yb or closes it.", "Beside the open 4f shell of trivalent Ce, Eu or Yb, the gap in r²SCAN usually opens at the 4f levels, and was 4 to 8 times too narrow in our tests on five oxides.", "With spin–orbit coupling a gap in r²SCAN is usually too narrow, so it needn't be nearer the real one than the gap without.", "r²SCAN can choose the wrong magnetic order, or give one to a crystal that really has none."], "caution": "The crystal's structure or ground state is in some doubt; see the notes after the results.", "structure": {"cell": {"a": 5.346, "b": 8.232, "c": 13.24, "alpha": 88.9, "beta": 87.7, "gamma": 72.56}, "sites": [["Yb", "2i", 0.0935, 0.2328, 0.3801], ["Yb", "2i", 0.2369, 0.2226, 0.8741], ["Te", "2i", 0.4455, 0.5758, 0.3653], ["Te", "2i", 0.4573, 0.4464, 0.117], ["S", "2i", 0.1097, 0.0854, 0.1267], ["S", "2i", 0.2695, 0.0739, 0.6217], ["O", "2i", 0.0438, 0.1908, 0.219], ["O", "2i", 0.112, 0.9776, 0.8952], ["O", "2i", 0.1263, 0.5892, 0.1331], ["O", "2i", 0.1435, 0.1599, 0.7153], ["O", "2i", 0.1576, 0.9389, 0.5945], ["O", "2i", 0.1563, 0.1971, 0.0441], ["O", "2i", 0.2208, 0.2045, 0.54], ["O", "2i", 0.256, 0.5623, 0.5745], ["O", "2i", 0.3079, 0.4034, 0.3323], ["O", "2i", 0.3489, 0.9422, 0.1411], ["O", "2i", 0.3906, 0.4058, 0.9616], ["O", "2i", 0.4111, 0.4173, 0.7713], ["O", "2i", 0.4457, 0.9965, 0.3653]], "relaxed_in": "r²SCAN", "starting_structure": "a measured one from the Crystallography Open Database"}, "values": {"neel_temperature_K": null}, "ground_state": {"method": "r²SCAN", "program": "dft", "energy_above_hull_meV_per_atom": 0, "magnetic_order": "antiferromagnetic", "kind_of_order_is_decided_in_this_method": false}, "notes_on_the_results": {"notes": ["Because of the f moments of Yb, none of the figures below is given as a value.", "They are fitted to E = −Σ J e·e over pairs of unit vectors, so a positive J favours parallel spins. There are 16 couplings, out to 7.2 Å, which take in those of longer bonds. Of the couplings, 2 are too small to tell from none, and taken as none. The fit misses the energies by 0.00 meV per spin, where those energies span 0.23 meV per spin. The spins are Yb1 1.0 and Yb2 1.0 μB, by the orders' net moments. Spin–orbit coupling is left out, and the functional describes the f moments of Yb badly, so what follows may be far from the truth.", "The chief couplings in meV, each with the first atom's number of such neighbours and how their spins lie: Yb2–Yb2 −0.02 (1 at 5.15 Å, opposed), +0.01 (2 at 5.35 Å, parallel), −0.14 (1 at 5.60 Å, opposed), −0.04 (1 at 5.95 Å, opposed), −0.04 (1 at 6.99 Å, opposed); Yb1–Yb1 −0.08 (1 at 5.23 Å, opposed), +0.02 (2 at 5.35 Å, parallel), +0.04 (1 at 5.86 Å, opposed); Yb1–Yb2 +0.03 (1 at 5.45 Å, parallel), +0.02 (1 at 5.45 Å, parallel), +0.02 (1 at 5.78 Å, parallel), +0.01 (1 at 6.61 Å, opposed), +0.02 (1 at 6.71 Å, opposed), +0.01 (1 at 7.23 Å, parallel).", "All of one atom's couplings add up to: Yb1 +0.14, Yb2 +0.32 meV. In such a sum each counts as positive where it favours this order. In the model, parallel spins lie 0.11 meV per spin above this order, with the structure held.", "In the model this order is stable against every small turn, so no spiral, canting or other order lies lower.", "In a classical Monte Carlo (UppASD) it orders at 0.53 K, against 1.1 K in mean field. The Curie–Weiss temperature is +0.01 K for these classical spins.", "Magnons, by UppASD's linear spin-wave theory without anisotropy: their band is 0.67 meV wide, and long waves travel at 0.13 km/s in the fastest direction and 0.03 in the slowest.", "The remaining notes are on the crystal's structure and ground state.", "The magnetic order is undecided, since the lowest states are too close to rank with confidence.", "The ground state's band edges weren't searched for again with spin–orbit coupling, so its gap with that may be too wide."]}, "run_times": {"this_property": ["r²SCAN single point, 27 runs (spin-polarised): from 43 s (38 atoms, 40 k-points) to 3.1 min (76 atoms, 24 k-points) on 16 vCPUs (AMD EPYC), summing to 34 min.", "UppASD, classical Heisenberg Monte Carlo temperature scan with the model's ground state and spin waves (4 spins and 22 couplings per cell, supercells of some thousands of spins): 50 s on 16 vCPUs (AMD EPYC).", "Together these used 9.3 vCPU-hours."]}}